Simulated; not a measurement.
{"material": "amorphous SiO₂/largely crystalline HfO₂ with an oxide layer of 50% Mg and 50% Sc, at 10.9×10¹⁴ cations/cm²", "family": "thinner and thicker dipole layers between amorphous silica and largely crystalline hafnia", "design": {"dopant": "Sc", "codopant": "Mg", "share": 50, "cations": 12}, "added_cations_1e14_per_cm2": {"Mg": 5.44, "Sc": 5.44}, "method": "Learned potentials made this structure. NEP89 quenched the two films, and PET-MAD relaxed them, and then, with every mass set to 25 u, melted the middle of the stack at 5000 K, held it at 3200 K for 4.5 ps, cooled it to 1400 K in 9 ps and then to 100 K, and relaxed it. r²SCAN at 500 eV (PAW, Γ point, dipole correction) then relaxed it for up to 12 steps, towards 0.12 eV/Å. Atoms tagged 0 stayed where the potentials put them, and those tagged 2 moved as one body. The undoped stacks' and crystalline oxides' values were calculated beforehand in the DFT code, with the same PAW files. A threshold shift is the vacuum step of a blank, which is the same stack with a layer of HfO₂, less this stack's. The blank's layer has as many cations as this one. What HSE06 adds to the blank is taken from a blank with eight. No cell was tested for whether bonds still join the silica to the hafnia.", "check_against_measurements": "At this dose the method failed its check. With La, Al and Y, mean shifts from the blank were 0.37 V off, where predicting no shift gives 0.29, though the three came out in the measured order. From the stack with no layer, which wasn't the check's zero, they were 0.20 V off. The measured values were interpolated or scaled from other doses, and the other elements and quantities are unchecked at this one. Measured with Mg alone, in other stacks: −0.2 V (Ritzenthaler et al., ICICDT 2015) and −0.5 V (Sato et al., VLSI Symposium 2008), both at unknown doses. Measured with Sc alone, in other stacks: −0.05 V for a whole film of its oxide, with fixed charge taken out (Adachi et al., ECS Transactions 11(4), 157, 2007).", "limits": "There is no silicon channel, gate metal or fixed charge, and the layer was put at the interface by hand. The potentials have no explicit long-range electrostatics. PET-MAD's energies favour large dipoles more than r²SCAN's do, so it probably exaggerates differences between layers. The slab's free faces can set its gap. The melt's height is fixed by an assumed volume for each oxide, which the added thickness mostly repeats.", "note": "This is one small glass. Its step scatters from glass to glass by 0.6 to 1.2 V, depending on the layer, so only the mean of many is a prediction. A state's shares are as the DFT code divides it among the atoms, and another division would give other shares.", "zero_of_the_shifts": "The blank only adds HfO₂ to HfO₂, which should shift nothing, yet its vacuum step lies 0.41 ± 0.05 V from that of the stack with no layer, for an unknown cause. So the zero of these shifts is unsure by about that much, and those from the blank were mostly more negative than the measured ones.", "threshold_shift_of_all_cells_V": {"mean": -0.558, "standard_error": 0.078, "cells": 127, "mean_from_the_stack_with_no_layer": -0.146}, "r2SCAN": {"vacuum_step_hafnia_less_silica_eV": -1.116, "slab_gap_eV": 4.113, "highest_filled_state_shares": {"Si": 0.01, "O": 0.94, "Hf": 0.01, "Mg": 0.02, "Sc": 0.02}, "lowest_empty_state_shares": {"Si": 0.0, "O": 0.39, "Hf": 0.61, "Mg": 0.0, "Sc": 0.0}, "threshold_shift_V": -0.388, "largest_force_left_eV_per_angstrom": 0.093, "dopants": {"Mg": {"effective_coordination_number": 4.4, "oxygen_bond_angstrom": 2.007, "share_of_its_oxygens_on_Si": 0.68, "share_of_its_oxygens_on_Hf": 0.41}, "Sc": {"effective_coordination_number": 4.89, "oxygen_bond_angstrom": 2.093, "share_of_its_oxygens_on_Si": 0.58, "share_of_its_oxygens_on_Hf": 0.58}}, "Si_O_Si_bridges": 37, "oxygens_on_one_Si": 22, "O_O_bonds": 0}, "structure_from_the_learned_potentials": {"cell_angstrom": [10.5, 10.5, 29.0], "elements": "Si O Si O O O O O O Si O O Si O O O Si O O O Si O O O Si O O O O O Si O Si Si Si Si Si Si O O O O O Si Si O O O Si O O Si O Si Si O O Si O Si O O O O Si O O O O O Si O O Hf O O O O O O O O Hf Hf O Hf O O Hf O O O O O O O O O Hf Hf Hf Hf Hf Hf Hf O Hf O O O O O Hf Hf Hf Hf O O O Hf O O O Hf O O O Hf O O O O O Hf Hf O O O O Hf O Hf O O O Mg O Sc O Sc O Mg O O Sc O O Mg Sc O Sc Mg O O O Mg Sc O O O Mg", "tags": "001010011000010001111111000001010000111000110110110101100110010001101110211221221112112121212112221212111221111211212211222211222212122112121221111111111111111111111111111", "positions_angstrom": [[4.132, 8.754, 5.96], [2.688, 8.373, 5.258], [8.521, 7.667, 14.007], [7.721, 10.191, 6.321], [5.717, 8.114, 11.171], [3.812, 10.216, 6.568], [1.936, 1.716, 6.079], [5.218, 1.706, 10.022], [3.702, 9.241, 12.387], [5.612, 3.394, 6.672], [0.353, 2.418, 8.168], [10.269, 0.332, 6.674], [8.254, 7.881, 8.496], [9.708, 2.779, 10.309], [8.756, 3.938, 7.931], [3.432, 5.638, 8.378], [9.342, 2.672, 8.762], [2.706, 1.535, 10.828], [1.692, 3.974, 11.146], [7.177, 3.4, 10.588], [5.326, 9.756, 16.171], [0.187, 0.868, 13.708], [6.778, 4.031, 14.027], [1.4, 6.3, 9.989], [0.407, 1.832, 6.63], [3.043, 1.366, 8.348], [9.001, 9.326, 8.478], [4.945, 4.82, 6.249], [0.233, 7.231, 5.58], [1.67, 5.891, 12.823], [9.237, 6.753, 6.018], [3.434, 7.66, 10.083], [8.638, 3.799, 6.304], [2.546, 6.866, 9.003], [3.883, 5.871, 6.823], [1.753, 7.31, 6.106], [1.05, 5.449, 11.36], [7.108, 5.161, 15.16], [7.071, 5.835, 11.875], [9.83, 2.774, 5.803], [2.514, 5.866, 5.928], [5.71, 3.415, 8.276], [2.804, 0.934, 13.68], [4.009, 10.342, 13.568], [7.04, 8.724, 6.102], [4.064, 3.941, 13.42], [9.127, 1.77, 15.493], [8.46, 1.379, 8.284], [5.755, 3.24, 9.893], [8.329, 4.737, 16.152], [4.424, 7.41, 6.848], [7.13, 7.343, 11.375], [5.634, 8.903, 5.298], [1.535, 1.47, 14.505], [9.312, 1.794, 13.861], [9.16, 6.843, 7.641], [8.917, 5.226, 5.59], [3.8, 1.005, 9.779], [7.973, 7.454, 10.001], [3.354, 1.25, 6.779], [6.888, 8.104, 7.624], [9.947, 5.453, 11.335], [7.098, 3.296, 6.007], [4.581, 2.198, 6.268], [8.854, 0.055, 7.434], [4.201, 9.963, 9.873], [7.98, 1.186, 13.218], [1.863, 7.658, 7.725], [7.782, 8.277, 12.602], [4.726, 4.131, 10.765], [4.254, 8.743, 10.917], [8.114, 7.74, 5.355], [9.092, 1.466, 23.688], [6.643, 1.521, 18.278], [7.999, 4.969, 20.001], [6.283, 1.464, 23.738], [9.093, 4.968, 23.685], [5.232, 1.383, 19.73], [1.353, 3.215, 21.926], [3.848, 8.464, 23.689], [5.2, 8.64, 19.676], [0.47, 6.638, 18.099], [1.324, 8.487, 18.124], [10.387, 10.213, 23.314], [3.257, 4.821, 16.383], [3.964, 3.075, 19.666], [3.843, 1.471, 23.683], [5.708, 6.368, 18.74], [7.72, 1.465, 22.215], [2.664, 1.451, 20.079], [3.884, 6.714, 21.729], [1.323, 0.94, 16.015], [9.099, 8.466, 23.688], [10.392, 10.282, 17.845], [8.174, 6.785, 18.08], [3.84, 4.968, 23.689], [6.282, 4.964, 23.739], [3.878, 3.222, 21.729], [7.133, 4.948, 18.085], [5.137, 6.715, 23.314], [6.758, 8.237, 18.461], [2.472, 4.966, 22.213], [9.449, 3.219, 19.627], [9.568, 6.628, 19.609], [3.965, 6.879, 19.61], [6.603, 3.215, 21.925], [10.39, 6.715, 23.31], [3.018, 2.755, 17.923], [6.544, 10.459, 15.386], [7.966, 1.436, 20.076], [7.677, 10.174, 18.167], [9.129, 3.214, 21.731], [2.632, 4.852, 14.417], [1.419, 1.457, 18.114], [7.72, 4.965, 22.214], [3.96, 10.248, 19.536], [9.132, 10.214, 21.73], [1.033, 4.966, 23.736], [9.896, 6.972, 13.754], [9.212, 10.235, 19.585], [1.033, 1.464, 23.742], [6.289, 8.466, 23.74], [6.606, 10.214, 21.922], [5.132, 3.215, 23.312], [8.076, 3.081, 18.144], [5.982, 2.297, 16.416], [6.608, 6.716, 21.928], [5.14, 10.213, 23.313], [1.356, 10.216, 21.926], [3.883, 10.212, 21.731], [7.977, 8.467, 20.108], [9.133, 6.716, 21.728], [1.471, 3.074, 14.573], [2.475, 8.466, 22.214], [2.469, 1.466, 22.215], [2.515, 10.209, 18.138], [3.07, 4.982, 19.861], [1.359, 6.717, 21.92], [5.559, 3.672, 18.603], [10.383, 3.214, 23.315], [0.83, 5.383, 15.679], [7.725, 8.465, 22.216], [1.04, 8.464, 23.737], [2.674, 8.477, 20.069], [8.679, 9.077, 14.797], [7.179, 9.961, 13.551], [4.1, 9.679, 15.07], [6.447, 1.907, 14.569], [0.371, 3.291, 17.566], [8.664, 4.13, 11.702], [5.102, 0.023, 17.614], [4.61, 3.586, 16.804], [10.466, 8.53, 19.682], [5.378, 0.634, 13.233], [10.048, 10.194, 15.887], [0.028, 1.501, 19.634], [3.0, 7.127, 17.856], [5.643, 4.646, 12.436], [10.083, 3.779, 15.707], [9.501, 3.343, 13.462], [1.632, 5.041, 17.718], [3.333, 3.179, 11.756], [0.079, 4.844, 19.774], [7.37, 6.656, 14.585], [5.89, 5.266, 16.26], [4.29, 6.676, 16.332], [1.102, 7.198, 14.696], [0.824, 8.619, 16.083], [3.1, 6.796, 14.752], [5.65, 8.224, 16.64], [1.16, 2.486, 10.113]]}, "structure_after_r2SCAN": {"cell_angstrom": [10.5, 10.5, 29.0], "elements": "Si O Si O O O O O O Si O O Si O O O Si O O O Si O O O Si O O O O O Si O Si Si Si Si Si Si O O O O O Si Si O O O Si O O Si O Si Si O O Si O Si O O O O Si O O O O O Si O O Hf O O O O O O O O Hf Hf O Hf O O Hf O O O O O O O O O Hf Hf Hf Hf Hf Hf Hf O Hf O O O O O Hf Hf Hf Hf O O O Hf O O O Hf O O O Hf O O O O O Hf Hf O O O O Hf O Hf O O O Mg O Sc O Sc O Mg O O Sc O O Mg Sc O Sc Mg O O O Mg Sc O O O Mg", "tags": "001010011000010001111111000001010000111000110110110101100110010001101110211221221112112121212112221212111221111211212211222211222212122112121221111111111111111111111111111", "positions_angstrom": [[4.132, 8.754, 5.96], [2.688, 8.373, 5.258], [8.769, 7.939, 13.725], [7.721, 10.191, 6.321], [5.74, 8.333, 11.07], [3.812, 10.216, 6.568], [1.936, 1.716, 6.079], [5.248, 1.59, 9.939], [3.618, 9.312, 12.263], [5.612, 3.394, 6.672], [0.353, 2.418, 8.168], [10.269, 0.332, 6.674], [8.254, 7.881, 8.496], [9.645, 2.809, 10.314], [8.756, 3.938, 7.931], [3.432, 5.638, 8.378], [9.342, 2.672, 8.762], [2.689, 1.473, 10.791], [1.66, 3.907, 11.223], [6.984, 3.471, 10.726], [5.427, 9.954, 15.858], [0.291, 1.055, 13.438], [7.044, 4.185, 13.676], [1.382, 6.224, 9.925], [0.407, 1.832, 6.63], [3.043, 1.366, 8.348], [9.001, 9.326, 8.478], [4.945, 4.82, 6.249], [0.233, 7.231, 5.58], [1.823, 5.95, 12.69], [9.237, 6.753, 6.018], [3.436, 7.574, 10.134], [8.638, 3.799, 6.304], [2.546, 6.866, 9.003], [3.883, 5.871, 6.823], [1.753, 7.31, 6.106], [1.066, 5.42, 11.33], [7.352, 5.31, 14.825], [6.926, 6.0, 11.793], [9.83, 2.774, 5.803], [2.514, 5.866, 5.928], [5.71, 3.415, 8.276], [2.921, 1.171, 13.413], [4.049, 10.48, 13.323], [7.04, 8.724, 6.102], [4.307, 3.82, 13.47], [9.384, 1.86, 15.368], [8.46, 1.379, 8.284], [5.656, 3.169, 9.877], [8.506, 4.851, 15.876], [4.424, 7.41, 6.848], [7.093, 7.483, 11.302], [5.634, 8.903, 5.298], [1.631, 1.634, 14.259], [9.407, 1.951, 13.748], [9.16, 6.843, 7.641], [8.917, 5.226, 5.59], [3.781, 0.967, 9.74], [7.991, 7.436, 9.975], [3.354, 1.25, 6.779], [6.888, 8.104, 7.624], [9.956, 5.464, 11.398], [7.098, 3.296, 6.007], [4.581, 2.198, 6.268], [8.854, 0.055, 7.434], [4.069, 9.899, 9.71], [8.047, 1.451, 13.067], [1.863, 7.658, 7.725], [7.858, 8.464, 12.403], [4.527, 3.972, 10.702], [4.215, 8.77, 10.834], [8.114, 7.74, 5.355], [9.242, 1.64, 23.332], [6.824, 1.695, 17.932], [8.149, 5.161, 19.646], [6.433, 1.637, 23.382], [9.243, 5.142, 23.33], [5.409, 1.568, 19.394], [1.503, 3.388, 21.571], [3.998, 8.638, 23.333], [5.361, 8.802, 19.323], [0.584, 6.851, 17.77], [1.483, 8.677, 17.834], [10.537, 10.386, 22.959], [3.414, 5.012, 16.223], [4.139, 3.234, 19.3], [3.993, 1.644, 23.328], [5.821, 6.549, 18.302], [7.87, 1.639, 21.859], [2.82, 1.627, 19.738], [4.034, 6.888, 21.373], [1.498, 1.059, 15.743], [9.249, 8.64, 23.333], [10.593, 10.43, 17.57], [8.31, 6.972, 17.72], [3.99, 5.142, 23.334], [6.432, 5.138, 23.384], [4.028, 3.395, 21.373], [7.293, 5.118, 17.732], [5.287, 6.889, 22.959], [6.913, 8.425, 18.093], [2.622, 5.14, 21.857], [9.636, 3.395, 19.277], [9.689, 6.833, 19.267], [4.128, 7.061, 19.262], [6.753, 3.389, 21.57], [10.54, 6.889, 22.955], [3.266, 2.803, 17.559], [6.574, 10.704, 15.037], [8.119, 1.599, 19.725], [7.86, 10.347, 17.796], [9.279, 3.388, 21.376], [2.83, 4.977, 14.276], [1.604, 1.612, 17.814], [7.87, 5.139, 21.859], [4.139, 10.428, 19.201], [9.282, 10.387, 21.375], [1.183, 5.139, 23.38], [10.225, 7.515, 13.349], [9.372, 10.413, 19.25], [1.183, 1.638, 23.386], [6.439, 8.64, 23.385], [6.756, 10.388, 21.567], [5.282, 3.389, 22.957], [8.243, 3.25, 17.828], [6.164, 2.496, 16.064], [6.758, 6.89, 21.572], [5.29, 10.387, 22.957], [1.506, 10.389, 21.571], [4.033, 10.386, 21.376], [8.121, 8.632, 19.749], [9.283, 6.89, 21.373], [1.62, 3.231, 14.352], [2.625, 8.64, 21.859], [2.619, 1.639, 21.86], [2.701, 10.364, 17.817], [3.203, 5.149, 19.47], [1.509, 6.891, 21.565], [5.725, 3.861, 18.253], [10.533, 3.388, 22.959], [1.023, 5.573, 15.401], [7.874, 8.639, 21.86], [1.189, 8.637, 23.382], [2.837, 8.65, 19.734], [8.763, 9.322, 14.567], [7.283, 10.173, 13.295], [4.132, 9.892, 14.844], [6.328, 2.157, 14.169], [0.58, 3.471, 17.34], [8.607, 4.19, 11.724], [5.266, 0.193, 17.313], [4.774, 3.742, 16.465], [10.619, 8.707, 19.397], [5.404, 0.718, 12.86], [10.206, 10.323, 15.63], [0.183, 1.665, 19.33], [3.135, 7.313, 17.541], [5.668, 4.627, 12.172], [10.292, 3.954, 15.473], [9.642, 3.506, 13.401], [1.777, 5.282, 17.543], [3.285, 3.003, 11.886], [0.236, 5.057, 19.44], [7.797, 6.773, 14.308], [6.081, 5.44, 15.855], [4.508, 6.832, 16.079], [1.372, 7.385, 14.395], [1.013, 8.782, 15.79], [3.366, 6.913, 14.472], [5.81, 8.424, 16.271], [1.127, 2.457, 10.148]]}, "run_times": ["melt and quench of 2 cells with the learned potential PET-MAD, 64 runs (171 atoms): 2,186 to 6,576 s each on 4 vCPUs (AMD EPYC, Intel Xeon).", "r²SCAN relaxation, 127 runs (171 atoms): 106 to 808 s each on 16 vCPUs (AMD EPYC, Intel Xeon).", "HSE06 single point, 4 runs (171 atoms): 643 to 748 s each on 16 vCPUs (AMD EPYC)."]}